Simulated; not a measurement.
{"formula": "Mg2PN3", "space_group": "Cmc2_1", "property": "point defect", "of": {"defect": "interstitial Mg"}, "method": {"name": "r²SCAN supercell at one k-point, searched from several starting structures in PBEsol, corrected for its size, and set against HSE06's band edges", "program": "VASP 6.6.1, with our DFT code for the band edges and the permittivity, and pydefect 0.10.1 for the correction", "known_error": "This sort of defect wasn't checked systematically, but donors' levels deeper than 0.1 eV were 0.4 eV from measured ones on average, and anion vacancies' 0.6 eV; formation energies were 0.5 eV off for Schottky and Frenkel pairs, nearly all in halides, and a like calculation of neutral oxygen vacancies was 0.8 eV off."}, "notes": ["Charges from +2 to −2 were calculated, in a supercell of 72 atoms whose images lie 9.7 Å apart. There, at one mean-value k-point, away from Γ, VASP relaxed ten defect structures with PBEsol, and then, with r²SCAN, the best at each charge that the defect held. A relaxation stops, often at its first step in the second functional, once it is predicted to gain under 4 meV more in the first or 8 meV in the second, and that gain is counted. One that runs out of steps may have up to 50 meV left. The size correction (after Kumagai and Oba) uses a static permittivity of 7.4 to 12.8 by axis.", "N₂ is taken as no richer than at 1000 K and 1 bar, and all else is at 0 K.", "Only its likeliest places were calculated, so a lower one may have been missed. Only the nearest neighbours are listed, so longer bonds may be left out. HSE06 often makes so wide a gap too narrow, by a few tenths of an eV or, in the widest, by over 2 eV, so levels may lie further from one edge or both than is given, and one just inside the true gap may be missed. The edges' error also passes into the formation energies of charged states, and of those with a shallow or localised carrier.", "The remaining notes are on the crystal's structure and ground state.", "The gap in r²SCAN is typically 20 to 30% too narrow, by our tests."], "structure": {"cell": {"a": 9.723, "b": 5.653, "c": 4.708}, "sites": [["Mg", "8b", 0.1633, 0.1662, 0], ["P", "4a", 0, 0.338, 0.478], ["N", "4a", 0, 0.3901, 0.1236], ["N", "8b", 0.1405, 0.1968, 0.5498]], "relaxed_in": "r²SCAN", "starting_structure": "a calculated one from the Materials Project"}, "values": {"host_band_gap_eV": 5.06, "stable_charges": null, "transition_levels": [{"charges": "+2/0", "above_valence_band_eV": null, "below_conduction_band_eV": null}], "formation_energy_with_fermi_level_at_valence_band_top_eV": {"+2": -0.01, "+1": 4.25, "0": null}, "formation_energy_with_fermi_level_in_mid_gap_eV": 5.05, "growth_for_these_energies": {"favours_the_defect": "most", "chemical_potentials_from_elements_at_0_K_eV": {"Mg": -0.58}, "in_equilibrium_with": ["solid Mg₃N₂ from the Materials Project", "solid Mg₃PN (structure by analogy)"]}, "opposite_growth": {"chemical_potentials_from_elements_at_0_K_eV": {"Mg": -1.81}, "in_equilibrium_with": ["N₂ gas at 1000 K and 1 bar", "solid MgP₄ from the Materials Project"], "adds_to_formation_energy_eV": 1.22}}, "ground_state": {"method": "r²SCAN", "program": "our DFT code", "energy_above_hull_meV_per_atom": 0, "magnetic_order": "none"}, "notes_on_the_results": {"notes": ["Aligned by the mean electrostatic potential, HSE06's valence-band top lies 0.64 eV below r²SCAN's, and its conduction-band bottom 0.12 eV above r²SCAN's, whose gap is 4.30 eV with the supercell's settings. Unless it is said below, a deep level stays put while those edges move, so its depth changes by that edge's shift.", "At a charge of +2, it has 5 N at 2.03 to 2.19 Å, 3 Mg at 2.32 to 2.47 Å and 1 P at 2.44 Å. At a charge of −1, with one unpaired electron and 65% of the atoms' spin on one P and one N, it has 4 N at 1.88 to 2.23 Å, and one P atom has moved 1.3 Å away from it. At a charge of −2, it has 3 N at 1.87 to 1.95 Å, and one P atom has moved 1.4 Å away from it.", "At a charge of 0 it or the atoms near it can rearrange, but the best such structure that was found misses being stable by 0.25 eV where it comes nearest: it has 4 N at 1.95 to 2.24 Å and 1 P at 2.32 Å, and one P atom has moved 0.8 Å away from it.", "From its element at 0 K, whatever else that would form, it costs 0.58 eV less.", "The following capture's numbers are only for information, and aren't settled, since the energy of one of its two charges isn't. At a charge of −1 the defect can capture a hole from the valence-band top, which frees 3.08 eV. The atoms then move, by 10.6 amu^½ Å in mass-weighted distance, and give 0.75 eV to phonons, so the emission peaks at 2.33 eV. Of that relaxation, 0.27 eV is the correction for the cell's size, mostly for the ions' polarisation beyond it. The motion and its forces are only those within the cell. By the forces that set off that motion, the phonons' mean energy is 94 meV, and so the Huang–Rhys factor is 8.0. That makes the band 0.63 eV wide at half its height in the cold, and 0.64 eV at 300 K. The two states' parabolas cross 1.8 eV up, which is the classical barrier to capture without light. Any error in HSE06's gap passes into these energies. This capture is at the level (0/−1), 3.08 eV above the valence-band top and 1.98 eV below the conduction-band bottom. That isn't among the levels above, since the state at a charge of 0 misses being stable by 0.25 eV where it comes nearest. In that state, it has 4 N at 1.95 to 2.24 Å and 1 P at 2.32 Å, and one P atom has moved 0.8 Å away from it.", "The closed shell at a charge of 0 came out unstable beside a stable open one, from whose structure it wasn't started. So a lower form or spin of it may have been missed, and its energy and levels aren't settled. A charge more negative than 0 would be unusual for this defect, and isn't counted. Its last electrons may be trapped on the host's atoms beside it. Whether a charge more negative than 0 is stable isn't known, since that turns on an energy that this method can't give.", "These numbers aren't settled, and are only for information. The charges that came out stable are +2, −1 and −2. With the Fermi level at the valence-band top, the formation energy came out at 6.89 eV at a charge of 0, 9.97 eV at −1 and 14.10 eV at −2. Counted from the valence-band top, the runs put the level (+2/−1) at 3.33 eV and the level (−1/−2) at 4.13 eV."]}, "run_times": {"this_property": ["Our DFT code, r²SCAN single point (12 atoms, 72 k-points): 4 s on 4 vCPUs (AMD EPYC).", "Our DFT code, HSE06 single point with band energies (12 atoms, 48 k-points, bands at 5 k-points): 20 s on 16 vCPUs (AMD EPYC).", "Our DFT code, r²SCAN single point with band energies (12 atoms, 126 k-points, bands at 4 k-points): 8 s on 4 vCPUs (AMD EPYC).", "Our DFT code, r²SCAN DFPT Γ-point phonons, permittivity and Born charges with their ground state (12 atoms, 72 k-points, further k-points of its own for the field's response): 19 s on 16 vCPUs (Intel Xeon).", "pydefect, finite-size charge corrections, 13 runs: 2 to 3 s each on 4 vCPUs (AMD EPYC), summing to 28 s.", "Its runs, timed or not, include those on the perfect crystal, and any on an element, but not those behind its hull of competing phases."]}}